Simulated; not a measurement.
{"material": "amorphous Hf₀.₆Zr₀.₄O₂ on monolayer MoS₂", "family": "amorphous insulators on monolayer channels", "design": {"channel": "MoS2", "host": "Hf", "guest": "Zr", "share": 0.4, "nitrogen": 0}, "what": "one cell of amorphous Hf₀.₆Zr₀.₄O₂", "formula": "Hf20Zr13O66", "method": "Quenched from the melt with the learned potential PET-MAD, which also gave the vibrations, and relaxed with its cell in r²SCAN (our DFT code). The gap with vibrations is from one snapshot, so its difference from the gap at rest is noisy. A gap is at Γ. It passes over one filled level for every 20 anions, and up to as many empty ones that are spread over fewer than ten atoms. The optical permittivity is from r²SCAN in VASP.", "check_against_measurements": {"summary": "This method failed its check, against 20 barriers for holes by photoemission on MoS₂ and WS₂ of one or more layers. A change of insulator was 1.31 eV off (root mean square), where 0.5 was allowed and predicting no change gives 1.28. The values were 1.0 eV off, and the worst, one each of TiO₂ and ZnO, 2.5 eV. Three changes of channel on silica were 0.95 eV off, against 0.57. Six conduction edges by internal photoemission were from 0.4 eV too low to 1.4 eV too high. These figures are from before hydrogen was tethered to the anions in the melt. The channel's gap, which the barrier for electrons subtracts, is unchecked, as are the density, the permittivity and the bonds.", "properties": {}}, "caveats": ["By our own rule, a cell is partly crystallised if its cations' strongest Bragg peak is over half a perfect crystal's. Glassy ones have 0.15 to 0.4 of it, and some lie between.", "The hybrid's gaps of these glasses can miss those of real films by about 2 eV either way. Silica's is 9.9 eV against a measured 8.9 (Afanas'ev and Stesmans, 2000)."], "quench_ps": 13.8, "partly_crystallised": false, "density_g_cm3": 7.481, "optical_permittivity_zz": 4.237, "gap_ev": {"r2scan": 4.429, "hse06": 5.525, "dielectric_dependent_pbe0": 6.158, "dielectric_dependent_pbe0_with_vibrations": 5.908}, "cations": {"Hf": {"anions_around": 6.25, "median_bond_angstrom": 2.094}, "Zr": {"anions_around": 6.538, "median_bond_angstrom": 2.115}}, "largest_force_left_ev_angstrom": 0.045, "structure_from_learned_potential": {"lattice_angstrom": [[10.911, 0.0, 0.0], [0.0, 10.911, 0.0], [0.0, 0.0, 10.911]], "sites_fractional": [["O", 0.3499, 0.8684, 0.168], ["Zr", 0.4086, 0.0135, 0.0636], ["O", 0.3848, 0.6813, 0.3738], ["O", 0.5078, 0.4469, 0.0053], ["Hf", 0.355, 0.4986, 0.4085], ["Zr", 0.6356, 0.3036, 0.3913], ["O", 0.7485, 0.3587, 0.5438], ["Zr", 0.4894, 0.7853, 0.266], ["O", 0.7181, 0.125, 0.3853], ["O", 0.5798, 0.9562, 0.1584], ["Hf", 0.3484, 0.2629, 0.2233], ["O", 0.4606, 0.1149, 0.843], ["O", 0.2595, 0.0392, 0.9429], ["O", 0.9264, 0.6722, 0.2544], ["O", 0.9115, 0.665, 0.8624], ["Hf", 0.0176, 0.7602, 0.1136], ["Hf", 0.7544, 0.9758, 0.088], ["Hf", 0.8951, 0.0894, 0.3447], ["O", 0.9644, 0.2571, 0.3349], ["Hf", 0.9478, 0.5047, 0.9515], ["O", 0.2025, 0.099, 0.6025], ["O", 0.3449, 0.9378, 0.7111], ["O", 0.2634, 0.3205, 0.3829], ["Hf", 0.7923, 0.769, 0.3339], ["O", 0.1797, 0.5329, 0.3398], ["O", 0.6768, 0.3652, 0.2178], ["O", 0.0378, 0.913, 0.7207], ["O", 0.2853, 0.0881, 0.202], ["O", 0.84, 0.8085, 0.0527], ["O", 0.0711, 0.5827, 0.0723], ["O", 0.8221, 0.1396, 0.1488], ["O", 0.833, 0.9333, 0.2549], ["Hf", 0.2598, 0.5403, 0.1275], ["O", 0.4903, 0.6866, 0.5785], ["O", 0.9594, 0.5061, 0.4322], ["O", 0.0998, 0.149, 0.8241], ["O", 0.4519, 0.2012, 0.0726], ["O", 0.7663, 0.6621, 0.4839], ["O", 0.2315, 0.6884, 0.7137], ["Zr", 0.0828, 0.9798, 0.5421], ["Hf", 0.6063, 0.5279, 0.1336], ["Hf", 0.5559, 0.0395, 0.4384], ["Hf", 0.2782, 0.1217, 0.7703], ["O", 0.6478, 0.6764, 0.2451], ["O", 0.1901, 0.831, 0.4817], ["O", 0.5325, 0.4445, 0.4609], ["Zr", 0.0808, 0.3649, 0.4186], ["O", 0.8981, 0.016, 0.9171], ["Hf", 0.7467, 0.7588, 0.8881], ["Zr", 0.6918, 0.2423, 0.6885], ["O", 0.3364, 0.4819, 0.5955], ["O", 0.9099, 0.0488, 0.5401], ["O", 0.6943, 0.5892, 0.6806], ["O", 0.5719, 0.1827, 0.5561], ["O", 0.3171, 0.3091, 0.8117], ["O", 0.6331, 0.6557, 0.9879], ["O", 0.7889, 0.486, 0.0514], ["Zr", 0.0495, 0.6765, 0.4075], ["Hf", 0.216, 0.9312, 0.2835], ["O", 0.9998, 0.6455, 0.6119], ["O", 0.0967, 0.4724, 0.8327], ["O", 0.8733, 0.4386, 0.7648], ["Hf", 0.6595, 0.7642, 0.5968], ["O", 0.8704, 0.1983, 0.7264], ["O", 0.2878, 0.5892, 0.9535], ["O", 0.4359, 0.8706, 0.9392], ["O", 0.9466, 0.8226, 0.4405], ["Hf", 0.0618, 0.7341, 0.7604], ["Zr", 0.2701, 0.5044, 0.7717], ["O", 0.4227, 0.4498, 0.24], ["O", 0.0625, 0.3479, 0.5997], ["O", 0.1448, 0.7586, 0.2518], ["O", 0.7942, 0.8357, 0.7115], ["O", 0.6862, 0.059, 0.7267], ["Zr", 0.8561, 0.5198, 0.5958], ["O", 0.5409, 0.9233, 0.5964], ["Hf", 0.4873, 0.2957, 0.9126], ["O", 0.5614, 0.3573, 0.7444], ["Zr", 0.4554, 0.6858, 0.9343], ["O", 0.6344, 0.8589, 0.4047], ["O", 0.0923, 0.8079, 0.938], ["O", 0.492, 0.1918, 0.3346], ["O", 0.0768, 0.9475, 0.1298], ["O", 0.4456, 0.562, 0.7928], ["Zr", 0.3617, 0.8231, 0.5672], ["Hf", 0.5329, 0.5077, 0.6402], ["Zr", 0.5346, 0.9536, 0.7882], ["Hf", 0.0116, 0.3052, 0.77], ["O", 0.0815, 0.034, 0.3639], ["Hf", 0.8635, 0.0114, 0.7339], ["O", 0.6741, 0.2469, 0.9254], ["O", 0.5801, 0.7678, 0.7845], ["O", 0.6744, 0.9278, 0.9268], ["O", 0.237, 0.3675, 0.1139], ["O", 0.4398, 0.6519, 0.1263], ["Hf", 0.7837, 0.2948, 0.0581], ["O", 0.9433, 0.3181, 0.9661], ["Zr", 0.0806, 0.992, 0.9529], ["O", 0.3938, 0.9334, 0.4002]]}, "structure_after_r2scan": {"lattice_angstrom": [[10.872, -0.248, -0.246], [-0.248, 10.905, 0.089], [-0.246, 0.089, 10.892]], "sites_fractional": [["O", 0.3435, 0.8693, 0.1655], ["Zr", 0.4094, 0.0118, 0.0609], ["O", 0.3841, 0.6761, 0.3514], ["O", 0.4959, 0.4464, 0.0055], ["Hf", 0.3596, 0.4977, 0.3999], ["Zr", 0.6351, 0.3073, 0.394], ["O", 0.7487, 0.3705, 0.5454], ["Zr", 0.4885, 0.7856, 0.2547], ["O", 0.7177, 0.1298, 0.3775], ["O", 0.5833, 0.9583, 0.1482], ["Hf", 0.3427, 0.2617, 0.2156], ["O", 0.4595, 0.1172, 0.8401], ["O", 0.2591, 0.0298, 0.9354], ["O", 0.9204, 0.6671, 0.2624], ["O", 0.9076, 0.6646, 0.8561], ["Hf", 0.0176, 0.7546, 0.1218], ["Hf", 0.7632, 0.9729, 0.0823], ["Hf", 0.8944, 0.0933, 0.3453], ["O", 0.972, 0.2596, 0.3598], ["Hf", 0.9452, 0.5092, 0.9526], ["O", 0.1875, 0.0981, 0.602], ["O", 0.3466, 0.9442, 0.7047], ["O", 0.2584, 0.3231, 0.3701], ["Hf", 0.7917, 0.7674, 0.3364], ["O", 0.175, 0.5346, 0.3832], ["O", 0.6783, 0.3683, 0.2172], ["O", 0.0413, 0.9064, 0.7331], ["O", 0.2814, 0.0868, 0.196], ["O", 0.8424, 0.8045, 0.0487], ["O", 0.076, 0.58, 0.0791], ["O", 0.8325, 0.1398, 0.1512], ["O", 0.8328, 0.9307, 0.2549], ["Hf", 0.2685, 0.5347, 0.1033], ["O", 0.484, 0.6828, 0.5678], ["O", 0.9585, 0.4982, 0.4574], ["O", 0.0971, 0.1482, 0.8291], ["O", 0.4484, 0.2018, 0.0704], ["O", 0.7569, 0.6613, 0.4871], ["O", 0.2446, 0.6927, 0.706], ["Zr", 0.0724, 0.9635, 0.5405], ["Hf", 0.6084, 0.5303, 0.1264], ["Hf", 0.5573, 0.0408, 0.4363], ["Hf", 0.2725, 0.1197, 0.7666], ["O", 0.6458, 0.6788, 0.2375], ["O", 0.1885, 0.8268, 0.4863], ["O", 0.5333, 0.4437, 0.4609], ["Zr", 0.0929, 0.3677, 0.4494], ["O", 0.899, 0.018, 0.9187], ["Hf", 0.7451, 0.7551, 0.8799], ["Zr", 0.7045, 0.2546, 0.6935], ["O", 0.339, 0.4718, 0.5861], ["O", 0.9048, 0.0375, 0.538], ["O", 0.6912, 0.6012, 0.6922], ["O", 0.5862, 0.1847, 0.5538], ["O", 0.3145, 0.3073, 0.8101], ["O", 0.629, 0.6515, 0.9762], ["O", 0.7897, 0.4908, 0.05], ["Zr", 0.0487, 0.6705, 0.4174], ["Hf", 0.2172, 0.9332, 0.2873], ["O", 0.0001, 0.6552, 0.6208], ["O", 0.0885, 0.4919, 0.833], ["O", 0.8617, 0.4254, 0.7649], ["Hf", 0.6518, 0.7691, 0.5905], ["O", 0.8855, 0.2025, 0.7056], ["O", 0.2834, 0.586, 0.9335], ["O", 0.4378, 0.873, 0.9354], ["O", 0.9466, 0.818, 0.4471], ["Hf", 0.0786, 0.7271, 0.7737], ["Zr", 0.2614, 0.489, 0.7516], ["O", 0.4202, 0.452, 0.2321], ["O", 0.1095, 0.3627, 0.6383], ["O", 0.1408, 0.7583, 0.2644], ["O", 0.7852, 0.8457, 0.709], ["O", 0.694, 0.0717, 0.7386], ["Zr", 0.8495, 0.5323, 0.6059], ["O", 0.5439, 0.9277, 0.5951], ["Hf", 0.4882, 0.2962, 0.9108], ["O", 0.5666, 0.3561, 0.7447], ["Zr", 0.4511, 0.6884, 0.9177], ["O", 0.6338, 0.8591, 0.4025], ["O", 0.0973, 0.7977, 0.9493], ["O", 0.4875, 0.1937, 0.3355], ["O", 0.0744, 0.9415, 0.1302], ["O", 0.4397, 0.5506, 0.7862], ["Zr", 0.3575, 0.8198, 0.5751], ["Hf", 0.5308, 0.5062, 0.6415], ["Zr", 0.5382, 0.9608, 0.7879], ["Hf", 0.0151, 0.3071, 0.7883], ["O", 0.0784, 0.0269, 0.3639], ["Hf", 0.8672, 0.0169, 0.7321], ["O", 0.6747, 0.2501, 0.9378], ["O", 0.5661, 0.7716, 0.7756], ["O", 0.6763, 0.9205, 0.9235], ["O", 0.236, 0.3615, 0.0952], ["O", 0.4387, 0.6563, 0.1093], ["Hf", 0.7857, 0.299, 0.0716], ["O", 0.944, 0.3235, 0.9732], ["Zr", 0.0806, 0.9839, 0.9521], ["O", 0.3908, 0.9332, 0.3994]]}, "run_times": ["r²SCAN and HSE06 on the channel in our DFT code, 2 runs (3 to 12 atoms): 8 to 30 s each on 16 vCPUs (AMD EPYC, Intel Xeon).", "melt, quench and vibrations of the glass with PET-MAD, 6 runs (99 atoms): 1,323 to 3,395 s each on 4 vCPUs (AMD EPYC, Intel Xeon).", "r²SCAN relaxation of the glass in our DFT code, 6 runs (99 atoms): 97 to 280 s each on 16 vCPUs (AMD EPYC, Intel Xeon).", "levels of the glass in our DFT code, once with HSE06 and twice with dielectric-dependent PBE0, 6 runs (99 atoms): 339 to 911 s each on 16 vCPUs (AMD EPYC, Intel Xeon).", "melt and quench of the film with PET-MAD, 16 runs (117 atoms): 685 to 2,008 s each on 4 vCPUs (AMD EPYC, Intel Xeon).", "relaxation of the sheet on the film with PET-MAD and D3, 16 runs (153 atoms): 316 to 652 s each on 4 vCPUs (AMD EPYC, Intel Xeon).", "r²SCAN+rVV10 relaxation of the stack in our DFT code, 16 runs (153 atoms): 73 to 204 s each on 16 vCPUs (AMD EPYC, Intel Xeon)."]}